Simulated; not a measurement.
{"reaction": "[Ag(CN)(H₂O)] + CN⁻ ⇌ [Ag(CN)₂]⁻ + H₂O", "what": "Binding of CN⁻, to give Ag(I) with 2 × cyanide, at a net charge of −1", "ligand": {"name": "cyanide", "as_a_neutral_molecule": "HCN", "SMILES_without_its_movable_protons,_and_with_its_donors_numbered": "[C-:1]#[N:2]"}, "about": "An equilibrium in water at 25 °C and infinite dilution, of the sort that decides what wet etches, cleans and polishes dissolve and keep in solution. A complex here has one central atom, and is given in its lowest form found, with whatever number of bound waters that has. Ions and ligands are crossed to fill series, so many of these species would really precipitate, polymerise or react further, or form too slowly to be seen, and none of that is considered.", "series": ["Binding of CN⁻, to give M(I) with 2 × cyanide, at a net charge of −1", "Binding of L, with a charge of −1, to give Ag(I) with 2 × L, at a net charge of −1", "Binding of CN⁻, to give Ag(I) with n × cyanide, at a net charge of +1 − n"], "method": {"solvent": "There are two models of the water, both inside a continuum. The fuller one gives each solute 12 explicit outer waters, beyond any that are bound to its centre. The other has no outer waters. The continuum has no hydrogen bonds, and hydrates small or highly charged ions too weakly, so without outer waters a reaction that neutralises charge is often too favourable by many powers of ten.", "structures": "The learned potential OrbMol-v2, with a cheap continuum and corrections from DFT, searched the number of bound waters, the donors, the protons' places, the shape and the conformation. The lowest forms were then relaxed in B3LYP-D4 by PySCF, in C-PCM water with SMD's radii, with def2-SVP on H to F, def2-TZVP on heavier atoms (less the main groups' f functions), and diffuse functions on N, chalcogens and halogens. They were ranked by their free energy in ωB97M-V, the main method, less 8 kJ/mol for each bound water, which is our estimate of its gain from outer waters. The lowest was given outer waters, as were any close second and any likely form with one or two more bound waters, which may last only among outer ones. The lowest of those was then taken, by that method and the potential's vibrations, or by DFT's own where those were in doubt. It's used in every method. The model with no outer waters uses the form from which that cluster was begun, which needn't be its own lowest. Except under its clusters, a species is described below as it is with no outer waters.", "outer_waters": "The learned potential searched about 250 arrangements of the outer waters on that form, and B3LYP-D4 relaxed the whole of the likeliest cluster in which the solute keeps its protons and ligands. Its vibrations are from one-sided differences of DFT's forces, less the potential's estimate of their anharmonic error. A solute X has the chemical potential of X(H₂O)₁₂, less that of (H₂O)₁₂ at a twelfth of the liquid's concentration. One minimum so stands for the liquid's many arrangements. Bound waters may come off as it relaxes, which leaves more than 12 outer ones, and those further ones are subtracted at water's own chemical potential. The solute's conformation isn't searched again among the waters, so it may keep an inner hydrogen bond that they would really open. A free ligand, or an ion with only water's ligands, usually has the mean of two or three independent searches. Any CCSD(T) value with outer waters is ωB97M-V's, plus what CCSD(T) changes in the reaction without them, in which each proton is for this counted as H₃O⁺ less H₂O. There is none if a species has another form among the waters.", "free_energies": "All methods share the terms for nuclear motion: a rigid rotor with B3LYP-D4's unscaled harmonic vibrations, from differences of its forces, with Grimme's free-rotor entropy for modes under about 100 cm⁻¹. Small imaginary wavenumbers, which waters' nearly free turns often give, count as real. The terms include the spin's multiplicity and the symmetry number, which for a complex and its clusters is that of its donors on the nearest ideal polyhedron, halved if it's chiral and its ligand isn't. A linear complex has the whole molecule's, if that is larger. Other forms, conformers and orbital degeneracy aren't counted. Solutes are at 1 mol/L, and water is the pure liquid.", "energies": "Final energies are single points by PySCF, in the def2-TZVPD basis with density fitting, in SMD's continuum of water at 25 °C, with SMD18's radii for Br and I and at least 2 Å for each metal. Elements past Kr have def2's scalar-relativistic core potentials, and there is no other relativity, no spin–orbit coupling and no counterpoise correction. The second continuum is C-PCM, with 1.2 times the van der Waals radii (1.32 Å for H, and at least 2.4 Å for metals) and no surface tensions. The values in a vacuum are on the same structures. There most ions with two or more negative charges don't bind their last electrons, which only the basis holds in. CCSD(T) is a composite estimate of its basis limit in a vacuum, with ωB97M-V's solvation energy added: Hartree–Fock in quadruple zeta, MP2's correlation extrapolated from triple and quadruple zeta (both by PySCF), and Psi4's DLPNO-CCSD(T) less its local MP2 in triple zeta, with its normal cut-offs, but for a tight one on pairs and looser ones on triples. The bases are jun-cc-pV(n+d)Z for H, B to F and Al to Cl, cc-pwCVnZ for the d block, and aug-cc-pwCVnZ less its highest diffuse shell for the heavier p block, with core potentials from Cu on. The d block's outer cores and the heavier p block's d shells are correlated, and other cores are frozen. On 14 small reactions of ours, the local approximation was 0.014 eV (0.6% of their mean size) from canonical CCSD(T) on average, and at most 0.04 eV (3%), and bound every complex a little too weakly.", "water": "With outer waters, a water molecule's chemical potential is the step from (H₂O)₁₂ to (H₂O)₁₃, by the means of about 16 searches of each. Without them, it's that of one molecule in the continuum, at 55.34 mol/L.", "properties": "Charges, spins and Wiberg's bond orders are of ωB97M-V's orbitals in SMD, in intrinsic atomic orbitals that are built on the free atoms' Hartree–Fock orbitals. The frontier levels are that calculation's too, where the lowest empty one is often a diffuse state, and the dipole is about the centre of mass.", "tests": "Of 464 species that were searched again with twice the starts, 13 came out over 14 kJ/mol lower with outer waters, which is 2.5 powers of ten in a constant, and 13 as much higher. The largest fall was 25 kJ/mol. Of 925 searches of outer waters on ions that had several, 1 ended over 25 kJ/mol above their middle one, or the lower of two. Such a stray is left out, but wouldn't be noticed in a complex with a ligand, which nearly always has only one. In 189 reactions with no outer waters, ωB97M-V/def2-QZVPPD was 2.9 kJ/mol from the main method on average (4.2% of their free energies' mean size). In 189 reactions with no outer waters, ωB97M-V by Psi4 was 0.9 kJ/mol from the main method on average (1.3% of their free energies' mean size).", "runs": "The runs below include those on rival forms, whose warnings needn't apply to the forms that are used."}, "results": [{"model": "with 12 outer waters", "equation": "[Ag(CN)(H₂O)] + CN⁻ ⇌ [Ag(CN)₂]⁻ + H₂O", "known_error": "Against 553 binding constants that were measured, or follow from measured constants, ωB97M-V's values with 12 outer waters were 2.5 powers of ten off on average (50% of their mean size), with a mean error of +1.8. The other methods' average misses were: PBE0-D3(BJ) 3.3, r²SCAN-D4 2.9, CCSD(T) 2.5 (on 131). Between like-charged cases that differ only in the ion or the ligand, the 2741 changes were off by 67% of their measured mean size, and 92% of the 1754 of a power of ten or more had the right sign. Within one oxidation state, the 2708 changes were off by 67% of their measured mean size, and 92% of the 1736 of a power of ten or more had the right sign. The check of ωB97M-V, whose marks were 2 powers of ten, 50% and 85%, was missed. For the 270 with a ligand that we class, like this one, as binding by one donor, the mean error was +0.3, with a standard deviation of 1.9. For the 16 with this case's charges, the mean error was −0.1, with a standard deviation of 2.0. For the 23 with this ion, the mean error was +0.3, with a standard deviation of 2.7. For the 3 with this ligand, the mean error was +0.3.", "scatter": "Independent searches of one solute's outer waters scatter by about 6 kJ/mol, which here is a standard deviation of about 1.5 in the value.", "log₁₀ K of binding": {"ωB97M-V": 10.0, "PBE0-D3(BJ)": 11.1, "r²SCAN-D4": 10.1}, "agreement": "The 3 methods agree in sign, and span 1.1, or 11% of ωB97M-V's value. They share the structures and the model of the water, whose errors aren't in that spread."}, {"model": "with no outer waters", "equation": "[Ag(CN)(H₂O)₂] + CN⁻ ⇌ [Ag(CN)₂]⁻ + 2 H₂O", "known_error": "Against 553 binding constants that were measured, or follow from measured constants, ωB97M-V's values with no outer waters were 9.3 powers of ten off on average (185% of their mean size), with a mean error of +9.3. The other methods' average misses were: PBE0-D3(BJ) 10.0, r²SCAN-D4 10.1, LC-ωPBE-D3(BJ) 10.4, CCSD(T) 9.1 (on 188). Between like-charged cases that differ only in the ion or the ligand, the 2741 changes were off by 121% of their measured mean size, and 93% of the 1754 of a power of ten or more had the right sign. Within one oxidation state, the 2708 changes were off by 120% of their measured mean size, and 93% of the 1736 of a power of ten or more had the right sign. The check of ωB97M-V, whose marks were 2 powers of ten, 50% and 85%, was missed. For the 270 with a ligand that we class, like this one, as binding by one donor, the mean error was +6.9, with a standard deviation of 5.1. For the 16 with this case's charges, the mean error was +8.7, with a standard deviation of 4.2. For the 23 with this ion, the mean error was +4.9, with a standard deviation of 3.1. For the 3 with this ligand, the mean error was +0.2.", "log₁₀ K of binding": {"ωB97M-V": 15.9, "PBE0-D3(BJ)": 18.5, "r²SCAN-D4": 17.7, "LC-ωPBE-D3(BJ)": 18.1, "CCSD(T)": 17.8}, "agreement": "The 5 methods agree in sign, and span 2.6, or 16% of ωB97M-V's value. They share the structures and the model of the water, whose errors aren't in that spread.", "in_another_continuum": {"ωB97M-V in C-PCM": 15.2}}], "free_energy's_parts_kJ_per_mol": {"ωB97M-V energy in a vacuum": -226.6, "ωB97M-V SMD solvation": 135.3, "B3LYP-D4 nuclear motion, with spin and symmetry": 0.4, "total with no outer waters": -90.9, "ωB97M-V change to the model with outer waters": 33.9, "total with 12 outer waters": -57.0}, "species": [{"species": "[Ag(CN)(H₂O)₂]", "spin": "singlet", "coordination_number": 3, "shape": "distorted T-shaped", "opposite_each_other": ["C of CN and H₂O"], "bonds_to_the_centre": [{"donor": "C of CN", "B3LYP-D4_lengths_Å": [2.045], "ωB97M-V_bond_orders": [0.53]}, {"donor": "H₂O", "B3LYP-D4_lengths_Å": [2.234, 2.655], "ωB97M-V_bond_orders": [0.13, 0.04]}], "ωB97M-V_charges_e": {"Ag": 0.64, "CN": -0.75, "H₂O, on average": 0.05}, "most_positive_proton": {"on": "O", "ωB97M-V_charge_e": 0.434, "B3LYP-D4_bond_length_Å": 0.971}, "ωB97M-V_levels_eV": {"highest filled": -9.754, "lowest empty": 0.7}, "ωB97M-V_dipole_D": 13.51, "ωB97M-V_SMD_solvation_energy_kJ_per_mol": -112.1, "CCSD_T1_diagnostic": 0.0134, "B3LYP-D4_zero_point_energy_kJ_per_mol": 142.3, "symmetry_number": 1, "searched": {"relaxations by the learned potential": 396, "constitutions ranked by DFT": 32, "forms that DFT began to relax": 6}, "other_forms": [{"form": "[Ag(CN)(H₂O)]", "spin": "singlet", "shape": "linear", "donors": {"C of CN": 1, "H₂O": 1}, "free_energy_above_it_with_no_outer_waters_kJ_per_mol": {"ωB97M-V": -4.9, "PBE0-D3(BJ)": -7.1, "r²SCAN-D4": -2.5, "LC-ωPBE-D3(BJ)": -7.8}}], "its_clusters_with_outer_waters": [{"its_form_in_this_cluster": {"form": "[Ag(CN)(H₂O)]", "spin": "singlet", "shape": "linear", "donors": {"C of CN": 1, "H₂O": 1}}, "hydrogen_bonds_given_to_the_outer_waters": 2, "hydrogen_bonds_taken_from_them": 2, "ωB97M-V_charge_on_them_e": 0.11, "B3LYP-D4_bonds_to_the_centre_Å": {"C of CN": [2.034], "H₂O": [2.147]}, "ωB97M-V_chemical_potential_less_that_with_no_outer_waters_kJ_per_mol": 4.7}]}, {"species": "CN⁻", "spin": "singlet", "ωB97M-V_most_negative_donor's_charge_e": -0.61, "ωB97M-V_levels_eV": {"highest filled": -9.935, "lowest empty": 2.224}, "ωB97M-V_dipole_D": 0.54, "ωB97M-V_SMD_solvation_energy_kJ_per_mol": -266.2, "CCSD_T1_diagnostic": 0.0174, "B3LYP-D4_zero_point_energy_kJ_per_mol": 12.9, "symmetry_number": 1, "searched": {"relaxations by the learned potential": 88, "constitutions ranked by DFT": 1, "forms that DFT began to relax": 4}, "its_clusters_with_outer_waters": [{"hydrogen_bonds_given_to_the_outer_waters": 0, "hydrogen_bonds_taken_from_them": 3, "ωB97M-V_charge_on_them_e": -0.23, "ωB97M-V_chemical_potential_less_that_with_no_outer_waters_kJ_per_mol": -8.0}, {"hydrogen_bonds_given_to_the_outer_waters": 0, "hydrogen_bonds_taken_from_them": 3, "ωB97M-V_charge_on_them_e": -0.22, "ωB97M-V_chemical_potential_less_that_with_no_outer_waters_kJ_per_mol": -2.8}, {"hydrogen_bonds_given_to_the_outer_waters": 0, "hydrogen_bonds_taken_from_them": 5, "ωB97M-V_charge_on_them_e": -0.25, "ωB97M-V_chemical_potential_less_that_with_no_outer_waters_kJ_per_mol": -12.7}]}, {"species": "[Ag(CN)₂]⁻", "spin": "singlet", "coordination_number": 2, "shape": "linear", "bonds_to_the_centre": [{"donor": "C of CN", "B3LYP-D4_lengths_Å": [2.062, 2.062], "ωB97M-V_bond_orders": [0.43, 0.43]}], "ωB97M-V_charges_e": {"Ag": 0.54, "CN, on average": -0.77}, "ωB97M-V_levels_eV": {"highest filled": -9.87, "lowest empty": 1.18}, "ωB97M-V_dipole_D": 0.01, "ωB97M-V_SMD_solvation_energy_kJ_per_mol": -181.4, "CCSD_T1_diagnostic": 0.0146, "B3LYP-D4_zero_point_energy_kJ_per_mol": 38.9, "symmetry_number": 2, "searched": {"relaxations by the learned potential": 528, "constitutions ranked by DFT": 25, "forms that DFT began to relax": 6}, "B3LYP-D4_harmonic_wavenumbers_cm⁻¹": "68 68 253 255 330 332 339 385 2238 2244", "B3LYP-D4_atoms_Å": "Ag 0.000 0.000 0.000; C -1.646 -0.381 -1.182; N -2.580 -0.597 -1.851; C 1.647 0.381 1.180; N 2.581 0.597 1.849", "its_clusters_with_outer_waters": [{"hydrogen_bonds_given_to_the_outer_waters": 0, "hydrogen_bonds_taken_from_them": 4, "ωB97M-V_charge_on_them_e": -0.19, "B3LYP-D4_bonds_to_the_centre_Å": {"C of CN": [2.063, 2.065]}, "ωB97M-V_chemical_potential_less_that_with_no_outer_waters_kJ_per_mol": 12.6}], "the_first_cluster's_B3LYP-D4_atoms_Å": "Ag 0.000 0.000 0.000; C -1.602 -0.657 -1.124; N -2.510 -1.087 -1.721; C 1.604 0.653 1.122; N 2.493 0.987 1.803; O -0.452 -2.684 1.762; H -1.081 -3.393 1.493; H 0.313 -3.129 2.195; O 3.634 2.240 4.111; H 4.090 1.503 4.579; H 3.317 1.832 3.275; O -2.267 -4.613 0.936; H -3.064 -4.608 1.489; H -2.585 -4.385 0.031; O 1.263 2.339 5.483; H 0.689 2.971 5.026; H 2.120 2.361 4.983; O -6.769 0.438 -1.370; H -6.813 1.304 -1.802; H -6.179 -0.102 -1.953; O -3.074 -3.938 -1.638; H -2.489 -4.389 -2.268; H -2.853 -2.984 -1.727; O -5.130 -1.099 -2.959; H -5.404 -2.041 -2.873; H -4.231 -1.078 -2.567; O 2.669 -1.257 3.907; H 1.867 -0.923 4.402; H 2.709 -0.678 3.124; O 4.721 -0.053 5.308; H 4.008 -0.581 4.872; H 4.529 -0.107 6.256; O 1.825 -3.701 2.978; H 2.170 -2.848 3.344; H 1.641 -4.249 3.756; O -1.403 -0.625 3.224; H -1.096 -1.405 2.689; H -2.270 -0.882 3.573; O -5.669 -3.826 -2.626; H -4.775 -3.974 -2.238; H -6.289 -4.001 -1.901; O 0.506 -0.314 5.192; H 0.699 0.649 5.284; H -0.210 -0.383 4.514"}], "run_times": ["a search by a learned potential (OrbMol-v2, with a cheap continuum), with single points by B3LYP-D4 in C-PCM water in PySCF, 4 runs (2 to 11 atoms): 18 to 56 s each on 8 vCPUs (AMD EPYC, Intel Xeon).", "relaxation of the likeliest forms by B3LYP-D4 in C-PCM water, in PySCF, 6 runs (2 to 12 atoms): 17 to 132 s each on 4 vCPUs (AMD EPYC, Intel Xeon).", "a search by a learned potential (OrbMol-v2, with a cheap continuum), with single points and forces by B3LYP-D4 in C-PCM water in PySCF, 4 runs (9 to 12 atoms): 61 to 161 s each on 8 vCPUs (AMD EPYC).", "vibrations by B3LYP-D4 in C-PCM water, in PySCF, 5 runs (2 to 9 atoms): 5 to 114 s each on 4 vCPUs (AMD EPYC).", "def2-TZVPD single points in PySCF, in four functionals in SMD water, and in ωB97M-V also in C-PCM and a vacuum, 5 runs (2 to 9 atoms): 11 to 114 s each on 4 vCPUs (AMD EPYC, Intel Xeon).", "a search for forms with more bound waters by a learned potential (OrbMol-v2, with a cheap continuum), with single points by B3LYP-D4 in C-PCM water in PySCF, 2 runs (11 to 12 atoms): 33 to 41 s each on 8 vCPUs (AMD EPYC).", "a search of outer waters by a learned potential (OrbMol-v2, with a cheap continuum), 8 runs (38 to 48 atoms): 283 to 834 s each on 32 vCPUs (AMD EPYC, Intel Xeon).", "relaxation with outer waters by B3LYP-D4 in C-PCM water, in PySCF, 8 runs (38 to 48 atoms): 224 to 910 s each on 16 vCPUs (AMD EPYC).", "def2-TZVPD single points in PySCF, in three functionals in SMD water, 5 runs (41 to 48 atoms): 525 to 1,199 s each on 16 vCPUs (AMD EPYC).", "vibrations with outer waters by B3LYP-D4 in C-PCM water, in PySCF, 6 runs (38 to 45 atoms): 590 to 1,730 s each on 32 vCPUs (AMD EPYC, Intel Xeon).", "def2-TZVPD single points in PySCF, in three functionals in SMD water, 3 runs (38 atoms): 683 to 754 s each on 8 vCPUs (AMD EPYC)."]}